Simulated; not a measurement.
{"formula": "Cs2Te5", "space_group": "Cmcm", "property": "Seebeck coefficient against doping and temperature", "of": {"carriers": "holes"}, "method": {"name": "Boltzmann equation at a constant relaxation time, on HSE06's bands with spin–orbit coupling, as our own script fitted them to its levels and r²SCAN's", "program": "The DFT code and BoltzTraP2 26.3.1", "known_error": "In our tests on 16 doped crystals with gaps under 1 eV in r²SCAN, it missed 66 measured coefficients by 20 μV/K in the median, and nine in ten by under 70. Our checks add no k-points between the lines that a note describes, so a value can occasionally be off by several times what they show, above all where many bands cross near an edge, as in a supercell."}, "notes": ["Each mass is that of one parabolic band with as many holes and the same conductivity or Seebeck coefficient. Those are of the holes alone, and count the undoped crystal's own among them.", "The values without an axis are for grains of all orientations side by side.", "While one sign of carrier conducts, the coefficient depends on how the relaxation time changes with energy, and not on its length. The second set of values has scattering in proportion to the density of states, which in doped crystals missed measurements by more, nearly always falling short, and sometimes had the wrong sign.", "Doping only moves the Fermi level in the static crystal's bands, which is crude at 10²¹ per cm³. Phonon drag and polarons are left out, and whether the crystal can be so doped or so heated isn't calculated.", "The remaining notes are on the crystal's structure and ground state.", "Without spin–orbit coupling, a narrow gap in r²SCAN+rVV10 of a compound of Sb, Te, Hg or Tl can be too wide as well as too narrow."], "caution": "Some of these results are doubtful; see the notes after them.", "values": {"net_doping_per_cm3": [1e+18, 1e+19, 1e+20, 1e+21], "seebeck_coefficient_microvolt_per_K": {"300 K": [412, 220, 76, 51], "600 K": [521, 327, 165, 83], "900 K": [260, 410, 237, 106]}, "seebeck_coefficient_with_scattering_by_density_of_states_microvolt_per_K": {"300 K": [368, 178, 37, -20], "600 K": [451, 256, 78, -39], "900 K": [301, 314, 130, -14]}, "seebeck_coefficient_by_axis_microvolt_per_K": {"a": {"300 K": [408, 216, 67, 11], "600 K": [500, 304, 130, 22], "900 K": [506, 370, 186, 43]}, "b": {"300 K": [424, 232, 98, 70], "600 K": [573, 383, 231, 112], "900 K": [9, 467, 300, 135]}, "c": {"300 K": [411, 219, 74, 48], "600 K": [515, 320, 155, 78], "900 K": [398, 402, 226, 103]}}, "conductivity_over_relaxation_time_1e18_per_ohm_m_s": {"300 K": [0.057, 0.57, 5.1, 27], "600 K": [0.049, 0.49, 4.3, 23], "900 K": [0.058, 0.36, 3.2, 20]}, "conductivity_over_relaxation_time_by_axis_1e18_per_ohm_m_s": {"a": {"300 K": [0.096, 0.94, 8.1, 20], "600 K": [0.076, 0.75, 6.0, 18], "900 K": [0.06, 0.47, 4.0, 15]}, "b": {"300 K": [0.033, 0.33, 3.5, 45], "600 K": [0.035, 0.36, 3.7, 38], "900 K": [0.079, 0.36, 3.6, 33]}, "c": {"300 K": [0.043, 0.42, 3.8, 16], "600 K": [0.036, 0.35, 3.0, 14], "900 K": [0.036, 0.25, 2.2, 13]}}, "undoped_seebeck_coefficient_microvolt_per_K": {"600 K": -204, "900 K": -221}, "undoped_seebeck_coefficient_with_scattering_by_density_of_states_microvolt_per_K": {"600 K": 48, "900 K": -66}, "undoped_seebeck_coefficient_by_axis_microvolt_per_K": {"a": {"600 K": 652, "900 K": 402}, "b": {"600 K": -622, "900 K": -451}, "c": {"600 K": 54, "900 K": 16}}, "undoped_conductivity_over_relaxation_time_1e18_per_ohm_m_s": {"600 K": 0.0019, "900 K": 0.053}, "undoped_conductivity_over_relaxation_time_by_axis_1e18_per_ohm_m_s": {"a": {"600 K": 0.0014, "900 K": 0.029}, "b": {"600 K": 0.0034, "900 K": 0.1}, "c": {"600 K": 0.0011, "900 K": 0.025}}, "undoped_carriers_of_each_sign_per_cm3": {"600 K": 1.6e+16, "900 K": 5e+17}, "fermi_level_below_the_valence_band_top_eV": {"300 K": [-0.06, 0.01, 0.13, 0.32], "600 K": [-0.18, -0.06, 0.09, 0.3], "900 K": [-0.33, -0.17, 0.03, 0.27]}, "conductivity_mass_in_electron_masses": {"300 K": [0.49, 0.5, 0.55, 1.0], "600 K": [0.57, 0.58, 0.66, 1.2], "900 K": [0.77, 0.78, 0.87, 1.4]}, "seebeck_mass_in_electron_masses": {"300 K": [0.53, 0.53, 0.56, 1.7], "600 K": [0.62, 0.63, 0.76, 1.4], "900 K": [0.84, 0.85, 0.94, 1.3]}, "highest_power_factor_over_relaxation_time_1e10_W_per_m_K2_s": {"300 K": 8.3, "600 K": 18, "900 K": 25}, "doping_at_that_power_factor_per_cm3": {"300 K": 6e+20, "600 K": 6e+20, "900 K": 5e+20}, "seebeck_coefficient_at_that_power_factor_microvolt_per_K": {"300 K": 66, "600 K": 103, "900 K": 141}, "with_a_coefficient_of_at_least_100_microvolt_per_K": {"highest_power_factor_over_relaxation_time_1e10_W_per_m_K2_s": {"300 K": 3.2}, "doping_at_that_power_factor_per_cm3": {"300 K": 3e+19}, "seebeck_coefficient_at_that_power_factor_microvolt_per_K": {"300 K": 135}}, "gap_of_these_bands_eV": 0.83}, "structure": {"cell": {"a": 9.37, "b": 12.266, "c": 10.166}, "sites": [["Cs", "4c", 0, 0.0689, 0.25], ["Cs", "4c", 0, 0.711, 0.25], ["Te", "4c", 0, 0.3881, 0.25], ["Te", "16h", 0.2317, 0.3915, 0.0386]], "relaxed_in": "r²SCAN+rVV10", "starting_structure": "a calculated one from the Materials Project"}, "ground_state": {"method": "r²SCAN+rVV10", "program": "dft", "energy_above_hull_meV_per_atom": 0, "magnetic_order": "none"}, "notes_on_the_results": {"notes": ["The bands are r²SCAN's, corrected by a fit to HSE06's own levels at 35 k-points. Near the edges the fit misses a point that is left out of it by about 2 meV, on average.", "The bands have a gap of 0.83 eV, against a gap of 0.50 eV in r²SCAN with spin–orbit coupling.", "Within 0.3 eV of their top, the valence bands have maxima at Γ (one valley) and at a point near k = (0.75, 0, 0.28) (2 valleys, 0.25 eV lower). Here k is in the reciprocal axes of the conventional cell. Valleys with a barrier of under 15 meV between them count as one. Where two bands cross, the interpolation can make the crossing look like a valley.", "The sums count the calculated bands' states within 1.2 eV of the band edges, with BoltzTraP2's limit on the Fermi function's argument (fd._FD_XMAX) set to 60. For the second set, our script finds the mean squared velocity at each energy in bins of 0.005 meV, on up to eight randomly shifted k-meshes.", "BoltzTraP2 interpolated the bands from 585 k-points that symmetry leaves distinct, and misses further points near the edges by about 1 meV. The crystal's lattice planes lie up to 10.2 Å apart, so each k-point near a band edge was put on a line of 16 across the zone, at right angles to those planes. As a check, the sums were repeated with lines of half as many, and with a Fourier series that is smoother from one line to the next, each time with other random shifts. That changes the given tables of Seebeck coefficients and conductivities by 2% or less, with a coefficient's size taken as at least 86 μV/K and at most 500.", "The undoped crystal's own electrons and holes change the coefficient by 10 μV/K or more up to 10¹⁸ per cm³ at 900 K, and the second set's often at heavier doping and lower temperature too. Those values hang on the gap, and on giving electrons and holes the same relaxation time.", "The undoped values hang on the gap, and the coefficient above all on the assumption that electrons and holes have the same relaxation time. At 600 K the two sets disagree even in its sign, so the bands alone don't settle it. At 600 K they hold only for a perfect crystal, since a real one's defects can outnumber so few carriers. At 300 K so few carriers cross the gap that they aren't given.", "The highest power factor is sought among the dopings of 10¹⁷ to 10²¹ per cm³ that give the coefficient the carriers' own sign, and leave the Fermi level within 0.5 eV of the gap. At 300 K its coefficient is under 100 μV/K in size, so the carriers' own conduction of heat would leave a poor thermoelectric."]}, "run_times": {"this_property": ["r²SCAN single point, 2 runs (14 atoms): 13 s (16 k-points) and 17 s (60 k-points) on 4 vCPUs (AMD EPYC).", "r²SCAN single point with band energies (14 atoms, 48 k-points, bands at 53 k-points): 16 s on 16 vCPUs (AMD EPYC).", "r²SCAN single point with band energies (14 atoms, 48 k-points, bands at 4 k-points): 20 s on 4 vCPUs (AMD EPYC).", "r²SCAN+SOC single point with band energies, 7 runs (14 atoms, 36 k-points): from 18 s (bands at 5 k-points) to 93 s (bands at 58 k-points) on 16 vCPUs, summing to 5.8 min.", "Gaussian-process model of a hybrid's correction to the bands, 3 runs: 1 to 2 s each on 4 vCPUs (AMD EPYC), summing to 4 s.", "HSE06+SOC single point with band energies, 4 runs (14 atoms, 8 k-points, light settings): from 48 s (bands at 6 k-points) to 3.2 min (bands at 9 k-points) on 32 vCPUs, summing to 7.5 min.", "r²SCAN+SOC single point with band energies, 5 runs (14 atoms, 36 k-points): from 56 s (bands at 71 k-points) to 4.9 min (bands at 70 k-points) on 16 vCPUs (Intel Xeon), summing to 13 min.", "BoltzTraP2, band interpolation and Boltzmann transport, 3 runs (14 atoms, 10 bands): from 8 s (300 irreducible k-points) to 10 s (585 irreducible k-points) on 4 vCPUs (AMD EPYC), summing to 26 s.", "BoltzTraP2, band interpolation and search for valleys (14 atoms, 10 bands, 237 irreducible k-points): 3 s on 4 vCPUs (AMD EPYC).", "Together these used 9.2 vCPU-hours."]}}